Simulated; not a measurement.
{"formula": "AgAlTe2", "space_group": "I-42d", "property": "relaxed structure and ground state", "method": {"name": "MS2", "program": "VASP 6.6.1", "in_general": "The crystal is relaxed with density functional theory in VASP, a plane-wave PAW code, using MS2, a meta-GGA functional, with spin. DFT starts from a learned potential's guess (PET-MAD or PET-OMat) where that lies near the starting structure, and from the starting structure too where the guess goes far. A few collinear magnetic orders are tried wherever a moment survives, and the relaxation keeps the starting symmetry unless such an order lowers it. All this is at 0 K, for perfectly ordered crystals, without zero-point energy, spin–orbit coupling, a Hubbard U or long-range dispersion forces. VASP gives the energies, forces and stresses, and our own optimiser moves the atoms and the cell, with the stress corrected for the finite cutoff. In our tests, runs on one structure settled in states up to 0.17 eV per atom apart, and volumes were up to 8% too small.", "caveats": ["Spin–orbit coupling, which is left out, may narrow this gap. In our tests on 257 tellurides, pooled over methods from PBE and r²SCAN to hybrids and G₀W₀, it took 0.2 eV off the gap in the median, and up to 0.6."]}, "values": {"volume_Å3_per_atom": 29.92, "density_g_per_cm3": 5.41, "formation_energy_eV_per_atom": -0.361, "band_gap_eV": 1.63, "least_direct_gap_eV": 1.63, "magnetic_order": "none"}, "structure": {"cell": {"a": 6.295, "c": 12.08}, "sites": [["Ag", "4a", 0, 0, 0], ["Al", "4b", 0, 0, 0.5], ["Te", "8d", 0.2667, 0.25, 0.125]], "relaxed_in": "MS2", "starting_structure": "a measured one from the Crystallography Open Database", "before_relaxation": {"space_group": "I-42d", "cell": {"a": 6.296, "c": 11.83}, "sites": [["Ag", "4a", 0, 0, 0], ["Al", "4b", 0, 0, 0.5], ["Te", "8d", 0.26, 0.25, 0.125]]}}, "measured": ["Measured at an unlisted temperature: a = 6.296 Å and c = 11.830 Å (Hahn et al., Zeitschrift für anorganische und allgemeine Chemie, 1953; COD 1509169). The relaxed volume is 2.1% larger. In the measured cell, the relaxed fractional coordinates put every atom within 0.05 Å of its measured place."], "notes_on_the_results": {"notes": ["Relaxed AgAlTe₂: space group I-42d, 8 atoms in the primitive cell, 29.92 Å³ per atom, 5.41 g/cm³", "Neighbours: Ag has 4 Te at 2.75 Å [AgTe₄ tetrahedron]. Al has 4 Te at 2.63 Å [AlTe₄ tetrahedron]. Te has 2 Al at 2.63 Å and 2 Ag at 2.75 Å.", "Formation energy: −0.361 eV per atom, from fcc Ag (space group Fm-3m), fcc Al (space group Fm-3m) and trigonal Te (space group P3_121).", "Magnetism: no moments survive from a start with parallel spins.", "Band gap (MS2): 1.63 eV, direct, at Γ. Spin–orbit coupling, which is left out, may narrow this gap. In our tests on 257 tellurides, pooled over methods from PBE and r²SCAN to hybrids and G₀W₀, it took 0.2 eV off the gap in the median, and up to 0.6."]}, "run_times": {"this_calculation": ["VASP, MS2 single point, 2 runs (8 atoms): 1.7 min (3×3×3 k-mesh, spin-polarised, light settings) and 2.3 min (5×5×5 k-mesh) on 4 vCPUs (AMD EPYC).", "The learned potential PET-OMat, finite-difference Hessian to precondition DFT's relaxation (8 atoms): 12 s on 4 vCPUs (AMD EPYC).", "VASP, MS2 relaxation (8 atoms, 3×3×3 k-mesh, 3 steps): 4.1 min on 4 vCPUs (AMD EPYC).", "VASP, MS2 single point with band energies (8 atoms, 36 k-points, bands at 63 k-points): 7.4 min on 4 vCPUs (AMD EPYC).", "Together these used 63 vCPU-minutes."]}}